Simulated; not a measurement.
{"formula": "BaLaRh4", "space_group": "F-43m", "property": "orbital make-up of the electronic states", "method": {"name": "r²SCAN, with Löwdin's projections of the states", "program": "our DFT code", "known_error": "In our tests on 61 crystals, our DFT code and VASP agreed within 0.05 eV on a centre and 1 point on a share nine times in ten, but another choice of orbitals often changes a share by 10 to 60% of itself, and typically moves a centre by 0.1 eV, or by 0.3 for an early metal's d and 0.7 for a metal's p."}, "notes": ["Our DFT code projects the states on free atoms' orbitals, made orthogonal by Löwdin's method, and our own script averages over energy, so counts and shares are approximate.", "A shell's centre is the mean energy of the middle 80% of its filled states, over all its element's atoms, and its marks are the means around their 10% and 90% points. Its count includes its share of the bonds, so a formally empty shell has one too.", "Energies are from the Fermi level, and states are counted down to −12 eV, or −17 for Ba 5p and La 5d. A shell may have gaps between its marks, so its centre is a mean and needn't be a level. Weight in a distant band can pull a mark far out, and the centre too.", "Densities of states are of both spins, and are converged to about 5%, except beside narrow peaks and in dips. Those at the Fermi level are averaged over about 0.1 eV, so beside a steep edge they take in its tail.", "The rest of the states lies in shells that aren't named, such as most elements' outer s, or in no orbital, as between the atoms. Most metals' empty p shells aren't projected on, so their neighbours' counts and shares take in part of that weight.", "The empty d shell of Ba is projected on for the shares, and not for the counts.", "The d shells of Ba and La are wide enough to take in part of the neighbours' states, so their weight in the filled states and at the Fermi level can be too high.", "The f shell of La is empty in the free atom, so its count is mixed in from other states, and its weight in the filled states and at the Fermi level depends much on the projection.", "These states are calculated without spin–orbit coupling, which would split Ba 5p."], "structure": {"cell": {"a": 7.741}, "sites": [["Ba", "4a", 0, 0, 0], ["La", "4c", 0.25, 0.25, 0.25], ["Rh", "16e", 0.6247, 0.6247, 0.6247]], "relaxed_in": "r²SCAN", "starting_structure": "a calculated one from the Alexandria database"}, "values": {"filled_shells": {"Ba 5p": {"electrons_per_atom": 5.8, "centre_eV": -12.86, "lower_mark_eV": -13.0, "upper_mark_eV": -11.1}, "La 5d": {"electrons_per_atom": 2.3, "centre_eV": -2.33, "lower_mark_eV": -5.9, "upper_mark_eV": -0.8}, "La 4f": {"electrons_per_atom": 0.3, "centre_eV": -1.44, "lower_mark_eV": -3.2, "upper_mark_eV": -0.4}, "Rh 4d": {"electrons_per_atom": 8.4, "centre_eV": -1.94, "lower_mark_eV": -3.6, "upper_mark_eV": -0.5}}, "states_at_the_fermi_level_per_eV_per_atom": 0.74, "mean_states_per_eV_per_atom_in_ranges_from_the_fermi_level": {"−1.5 to 0 eV": 1.68, "−0.3 to 0 eV": 1.32, "0 to 0.3 eV": 0.52, "0 to 1.5 eV": 0.49}, "shares_at_the_fermi_level_percent": {"Rh 4d": 82, "La 5d": 5, "Ba 5d": 5, "La 4f": 1, "the rest": 7}, "states_at_the_fermi_level_per_eV_per_atom_of_its_element": {"Ba 5d": 0.21, "La 5d": 0.24, "La 4f": 0.046, "Rh 4d": 0.91}}, "ground_state": {"method": "r²SCAN", "program": "our DFT code", "energy_above_hull_meV_per_atom": 21, "magnetic_order": "none"}, "notes_on_the_results": {"notes": ["Within 1.5 eV of the Fermi level the density of states, per eV and atom and averaged over about 0.1 eV, is highest (3.59) at −0.65 eV. It stays above half of that from −0.88 to −0.48 eV. Within 1.5 eV of the Fermi level it is lowest (0.36) at +0.70 eV."]}, "run_times": {"this_property": ["Our DFT code, r²SCAN single point with density of states, 2 runs (6 atoms, 8×8×8 k-mesh, 15×15×15 k-mesh for the density of states): 32 to 39 s each on 4 vCPUs (AMD EPYC).", "Of these, the runs added for the analysis of the shells (methods run: r²SCAN) used 2.6 vCPU-minutes.", "Of these, the runs added for the analysis of the Fermi level (methods run: r²SCAN) used 2.1 vCPU-minutes.", "A calculation may also rest on runs that weren't added for it."]}}